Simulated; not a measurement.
{"formula": "C12H34Cl2N2O2", "space_group": "P-1", "property": "spin–orbit splittings at the band edges", "method": {"name": "r²SCAN with spin–orbit coupling", "program": "dft", "known_error": "In our tests on 11 semiconductors with no atom heavier than tellurium, r²SCAN's split-off energies were typically 5% under the measured ones (in Carrier and Wei, arXiv:cond-mat/0403409), while its gaps are usually too narrow, and its spin splittings have had only one test against measurement (Sakano et al., arXiv:1205.3005)."}, "notes": ["The bands, and so the gap, were made self-consistent with spin–orbit coupling, with no atom moved.", "The crystal has an inversion, which with time reversal keeps every level twofold, so no band's spins are split.", "Coordinates of k are in the reciprocal axes of the conventional cell.", "The remaining notes are on the crystal's structure and ground state.", "In a crystal of molecules, the gap in r²SCAN+rVV10 was typically 35 to 45% narrower than by G₀W₀ in our tests."], "values": {"r²SCAN_gap_without_the_coupling_eV": 6.17, "r²SCAN_gap_with_the_coupling_eV": 6.16, "valence_top_at": "near k = (0.04, 0.54, −0.46)", "conduction_bottom_at": "Γ", "valence_spin_splitting_meV": 0, "valence_spin_splitting_coefficient_α_eV_Å": 0, "conduction_spin_splitting_meV": 0, "conduction_spin_splitting_coefficient_α_eV_Å": 0}, "structure": {"cell": {"a": 7.274, "b": 8.013, "c": 8.255, "alpha": 94.21, "beta": 115.19, "gamma": 98.99}, "sites": [["C", "2i", 0.0926, 0.4968, 0.0884], ["C", "2i", 0.1931, 0.3462, 0.075], ["C", "2i", 0.3295, 0.7616, 0.5503], ["C", "2i", 0.3731, 0.3489, 0.2572], ["C", "2i", 0.3697, 0.7118, 0.8489], ["C", "2i", 0.3969, 0.0507, 0.182], ["H", "2i", 0.043, 0.4893, 0.1964], ["H", "2i", 0.0659, 0.1087, 0.3772], ["H", "2i", 0.087, 0.0637, 0.7137], ["H", "2i", 0.0785, 0.2263, 0.0354], ["H", "2i", 0.2086, 0.6166, 0.1285], ["H", "2i", 0.2437, 0.3563, 0.9682], ["H", "2i", 0.2273, 0.8488, 0.546], ["H", "2i", 0.2402, 0.6309, 0.5004], ["H", "2i", 0.257, 0.7922, 0.8324], ["H", "2i", 0.2976, 0.0423, 0.0378], ["H", "2i", 0.2994, 0.0179, 0.25], ["H", "2i", 0.2922, 0.5784, 0.7938], ["H", "2i", 0.3177, 0.312, 0.356], ["H", "2i", 0.414, 0.7971, 0.4719], ["H", "2i", 0.4733, 0.4763, 0.308], ["H", "2i", 0.4802, 0.7238, 0.9909], ["H", "2i", 0.5081, 0.9675, 0.2063], ["O", "2i", 0.0164, 0.9634, 0.7411], ["N", "2i", 0.4843, 0.7696, 0.7426], ["Cl", "2i", 0.2581, 0.2616, 0.6415]], "relaxed_in": "r²SCAN+rVV10", "starting_structure": "a measured one from the Crystallography Open Database"}, "ground_state": {"method": "r²SCAN+rVV10", "program": "dft", "energy_above_hull_meV_per_atom": 93, "magnetic_order": "none"}, "notes_on_the_results": {"notes": ["Without the coupling, neither edge is a threefold level that lies clear of the other bands, so no split-off energy is given."]}, "run_times": {"this_property": ["r²SCAN single point, 2 runs (52 atoms): 6 s (24 k-points) and 11 s (96 k-points) on 16 vCPUs (AMD EPYC).", "r²SCAN single point with band energies, 2 runs (52 atoms, 24 k-points): 13 s (bands at 116 k-points) and 15 s (bands at 37 k-points) on 16 vCPUs (AMD EPYC).", "r²SCAN+SOC single point with band energies (52 atoms, 24 k-points, with a search for the band edges over many further k-points): 20 s on 16 vCPUs (AMD EPYC).", "Together these used 17 vCPU-minutes."]}}